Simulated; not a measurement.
{"formula": "AuGeSi", "space_group": "Pmm2", "property": "electric field gradients and quadrupole couplings", "method": {"name": "r²SCAN", "program": "dft", "known_error": "These runs use's own PAW data, which differ from the ground state's."}, "notes": ["The gradients are for atoms at rest. Vzz is the tensor's principal value of largest size. A coupling is the size of eQVzz/h, for the isotope's tabulated quadrupole moment Q (Stone, IAEA, INDC(NDS)-0833, 2021). A site's number counts its element's sites in the structure's order.", "Spin–orbit coupling is left out, which can move the gradients at and beside Au. In our tests it moved some heavy elements' by next to nothing, and Bi's in Bi₂Se₃ by over half."], "caution": "Some of these results are doubtful; see the notes after them.", "values": {"sites": {"Au1": {"Vzz_1e21_V_per_m2": 31.5, "asymmetry": 0.72, "Vzz_axis": "along b", "isotope": "197Au", "quadrupole_coupling_size_MHz": 416, "highest_NQR_line_MHz": 225}, "Au2": {"Vzz_1e21_V_per_m2": 27.5, "asymmetry": 0.19, "Vzz_axis": "along b", "isotope": "197Au", "quadrupole_coupling_size_MHz": 363, "highest_NQR_line_MHz": 183}, "Ge1": {"Vzz_1e21_V_per_m2": 6.91, "asymmetry": 0.45, "isotope": "73Ge", "quadrupole_coupling_size_MHz": 32.7, "highest_NQR_line_MHz": 5.37}, "Ge2": {"Vzz_1e21_V_per_m2": 1.0, "asymmetry": 0.57, "isotope": "73Ge", "quadrupole_coupling_size_MHz": 4.76, "highest_NQR_line_MHz": 0.771}, "Si1": {"Vzz_1e21_V_per_m2": -1.78, "asymmetry": 1.0}, "Si2": {"Vzz_1e21_V_per_m2": -1.66, "asymmetry": 0.28}}}, "structure": {"cell": {"a": 3.94, "b": 3.904, "c": 8.822}, "sites": [["Au", "1a", 0, 0, 0], ["Au", "1c", 0.5, 0, 0.2099], ["Ge", "1a", 0, 0, 0.3785], ["Ge", "1b", 0, 0.5, 0.542], ["Si", "1c", 0.5, 0, 0.8495], ["Si", "1d", 0.5, 0.5, 0.6996]], "relaxed_in": "r²SCAN", "starting_structure": "a calculated one from the Alexandria database"}, "ground_state": {"method": "r²SCAN", "program": "dft", "energy_above_hull_meV_per_atom": 84, "magnetic_order": "none"}, "notes_on_the_results": {"notes": ["By Löwdin's projections in the DFT code, Au1's d orbitals hold 9.64 electrons, and dxy + dx²−y² − (dxz + dyz)/2 − dz² is −0.20, with z along the axis of Vzz; Au2's d orbitals hold 9.66 electrons, and dxy + dx²−y² − (dxz + dyz)/2 − dz² is −0.20, with z along the axis of Vzz. These counts move charge from anions to cations, so they compare only between sites with like neighbours, and to about 0.03 electron. A positive imbalance makes Vzz more positive, but uneven p orbitals, which aren't counted, often outweigh it.", "The gradient at Au1 and Au2 is less sure than the known error says. Those of linear gold(I) were 11 to 38% too small, and those of square-planar gold(III) up to 1.9 mm/s off, most of all where the measured one is near zero.", "At Ge1, Ge2, Si1 and Si2, a coarser mesh of k-points may change the gradient by up to a quarter, or by 0.04 × 10²¹ V/m² where it is small.", "Where the asymmetry is near 1, Vzz's sign and axis say little."]}, "run_times": {"this_property": ["r²SCAN single point with electric field gradients (6 atoms, 2,912 k-points): 2.6 min on 4 vCPUs (Intel Xeon).", "r²SCAN single point with electric field gradients on a coarser k-mesh as a check (6 atoms, 1,280 k-points): 49 s on 4 vCPUs (Intel Xeon).", "r²SCAN single point (6 atoms, 648 k-points): 40 s on 4 vCPUs (Intel Xeon).", "Together these used 16 vCPU-minutes."]}}